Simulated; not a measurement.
{"formula": "K2USb2S6", "space_group": "C2/m", "property": "altermagnetism and spin splitting", "method": {"name": "r²SCAN+rVV10", "program": "dft", "known_error": "Its classing of a given order agreed with a second analysis for all 137 antiferromagnets in our tests, so it is as sure as the calculated order and structure."}, "notes": ["These values belong to the calculated collinear order, which may well not be the real one, and another order would have others.", "The values leave out spin–orbit coupling.", "The remaining notes are on the crystal's structure and ground state.", "A partly filled 5f shell has several states in r²SCAN, and a calculation can end in one that is up to 0.1 eV per atom above the lowest, with another gap and another ranking of the magnetic orders.", "The moments on uranium are the spins alone, without the orbital moment, which opposes the spin and is usually as large or larger. The real moments on uranium, and their order, may be quite different, or they may vanish.", "r²SCAN puts the filled 5f levels of uranium too high and the empty ones too low, so the real gap may be much wider than r²SCAN's.", "With spin–orbit coupling a gap in r²SCAN+rVV10 is usually too narrow, so it needn't be nearer the real one than the gap without.", "r²SCAN+rVV10 can choose the wrong magnetic order, or give one to a crystal that really has none."], "values": {"is_altermagnet": false, "largest_spin_moment_within_a_sphere_μB": 1.89}, "structure": {"cell": {"a": 6.945, "b": 12.086, "c": 7.749, "beta": 107.96}, "sites": [["K", "4g", 0, 0.1691, 0], ["U", "2c", 0, 0, 0.5], ["Sb", "4h", 0, 0.3305, 0.5], ["S", "4i", 0.2527, 0, 0.2993], ["S", "8j", 0.2304, 0.1675, 0.6992]], "relaxed_in": "r²SCAN+rVV10", "starting_structure": "a calculated one from the Alexandria database"}, "ground_state": {"method": "r²SCAN+rVV10", "program": "dft", "energy_above_hull_meV_per_atom": 41, "magnetic_order": "antiferromagnetic"}, "notes_on_the_results": {"notes": ["In the calculated order, spins are parallel out to 6.94 Å, and opposed in all of the U–U pairs at 6.97 Å and in none at 7.75 Å. The real crystal's pattern can be another.", "It isn't an altermagnet, since a translation takes one spin's atoms to the other's, which makes the two spins' bands the same at every k-point. None of the orders that were searched is one."]}}